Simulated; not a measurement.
{"formula": "CoGeOS", "space_group": "P2_1/m", "property": "lattice thermal conductivity", "of": {"temperature_K": 300}, "method": {"name": "harmonic phonons by finite displacements in r²SCAN+rVV10", "program": "Our DFT code for the forces and phonopy 4.13 for the interpolation, with our own scripts for the force constants and sums", "known_error": "In our tests of r²SCAN, 11 of 136 crystals with a measured structure had an imaginary mode, and in 7 crystals whose lowest mode was at 20i to 73i cm⁻¹, VASP's lay within 9 cm⁻¹ of it."}, "notes": ["Wavevectors q are in the reciprocal axes of the conventional cell.", "The remaining notes are on the crystal's structure and ground state.", "Without a U, the gap in r²SCAN+rVV10 of a compound with moments on an open d shell can be several times too narrow.", "r²SCAN+rVV10 can choose the wrong magnetic order, or give one to a crystal that really has none."], "caution": "Some of these results are doubtful; see the notes after them.", "values": {"conductivity_W_per_m_K": null}, "structure": {"cell": {"a": 3.462, "b": 3.342, "c": 11.817, "beta": 92.03}, "sites": [["Co", "2e", 0.2149, 0.25, 0.0698], ["Ge", "2e", 0.7612, 0.25, 0.5921], ["O", "2e", 0.2504, 0.25, 0.5035], ["S", "2e", 0.2606, 0.25, 0.8815]], "relaxed_in": "r²SCAN+rVV10", "starting_structure": "a calculated one from the Open Quantum Materials Database"}, "ground_state": {"method": "r²SCAN+rVV10", "program": "our DFT code", "energy_above_hull_meV_per_atom": 370, "magnetic_order": "antiferromagnetic"}, "notes_on_the_results": {"notes": ["No conductivity was calculated, since the Boltzmann equation needs every phonon to be real.", "There are imaginary modes at 4 of the 8 wavevectors that were calculated. The lowest calculated mode is 207i cm⁻¹ at q = (1/2, 1/2, 1/2). It has 100% of its kinetic energy on O. O moves furthest. So the crystal would distort at 0 K, unless zero-point motion prevents it. Heat can make such a structure stable, which harmonic phonons can't show.", "The remaining notes are on the crystal's structure and ground state.", "The crystal's relaxation began in space group P4/nmm with 8 atoms in the primitive cell, and didn't keep that symmetry."]}, "run_times": {"this_property": ["Our DFT code, r²SCAN+rVV10 single point, 65 runs (spin-polarised): from 29 s (16 atoms, 192 k-points) to 2.3 min (32 atoms, 96 k-points) on 16 vCPUs (AMD EPYC), summing to 93 min.", "Our DFT code, PBEsol+U single point, 8 runs (16 atoms, spin-polarised): from 8 s (24 k-points, light settings) to 25 s (40 k-points) on 4 vCPUs (AMD EPYC), summing to 2.1 min.", "Our DFT code, PBEsol+U single point (16 atoms, 168 k-points, spin-polarised): 22 s on 16 vCPUs (AMD EPYC).", "Our DFT code, PBEsol+U search for the lowest filling of the orbitals, 3 runs (16 atoms, spin-polarised, light settings): from 17 s to 7.6 min (both of those: 12 k-points) on 4 vCPUs (AMD EPYC), summing to 11 min.", "Our DFT code, PBEsol+U relaxation, 5 runs (16 atoms): from 18 s (192 k-points, 6 steps) to 2.1 min (168 k-points, spin-polarised, 25 steps) on 16 vCPUs (AMD EPYC), summing to 4.6 min.", "Our DFT code, PBEsol+U single point with band energies, 2 runs (16 atoms, 168 k-points, spin-polarised): 14 s (bands at 21 k-points) and 31 s (bands at 109 k-points) on 16 vCPUs (AMD EPYC).", "Our DFT code, PBEsol+U DFPT permittivity and Born charges with their ground state (16 atoms, 120 k-points, 1,440-point k-mesh for the field's response in a reduced basis, spin-polarised): 8.5 min on 32 vCPUs (Intel Xeon).", "phonopy, phonon spectrum and thermal properties from given force constants (8 atoms): 3 s on 4 vCPUs (AMD EPYC).", "phonopy, phonon density of states from given force constants (8 atoms): 2 s on 4 vCPUs (AMD EPYC).", "Together these used 32 vCPU-hours."]}}